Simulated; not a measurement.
{"formula": "Cr4GaGeC2", "space_group": "P-6m2", "property": "orbital make-up of the electronic states", "method": {"name": "r²SCAN, with Löwdin's projections of the states", "program": "our DFT code", "known_error": "In our tests on 61 crystals, our DFT code and VASP agreed within 0.05 eV on a centre and 1 point on a share nine times in ten, but another choice of orbitals often changes a share by 10 to 60% of itself, and typically moves a centre by 0.1 eV, or by 0.3 for an early metal's d and 0.7 for a metal's p."}, "notes": ["Our DFT code projects the states on free atoms' orbitals, made orthogonal by Löwdin's method, and our own script averages over energy, so counts and shares are approximate.", "A shell's centre is the mean energy of the middle 80% of its filled states, over all its element's atoms, and its marks are the means around their 10% and 90% points. Its count includes its share of the bonds, so a formally empty shell has one too.", "Energies are from the Fermi level, and states are counted down to −17 eV. A shell may have gaps between its marks, so its centre is a mean and needn't be a level. Weight in a distant band can pull a mark far out, and the centre too.", "Densities of states are of both spins, and are converged to about 5%, except beside narrow peaks and in dips. Those at the Fermi level are averaged over about 0.1 eV, so beside a steep edge they take in its tail.", "The rest of the states lies in shells that aren't named, such as most elements' outer s, or in no orbital, as between the atoms. Most metals' empty p shells aren't projected on, so their neighbours' counts and shares take in part of that weight.", "The remaining notes are on the crystal's structure and ground state.", "r²SCAN puts the magnetic metals Cr, Fe and Co too low in energy beside many of their compounds, so one that has been made can seem unstable, most of all where that element is among its competing phases.", "r²SCAN can give a metal moments that are too large, or that the real one lacks, and can choose the wrong order."], "structure": {"cell": {"a": 2.991, "c": 12.269}, "sites": [["Cr", "2g", 0, 0, 0.3367], ["Cr", "2h", "1/3", "2/3", 0.1683], ["Ga", "1a", 0, 0, 0], ["Ge", "1d", "1/3", "2/3", 0.5], ["C", "2i", "2/3", "1/3", 0.2519]], "relaxed_in": "r²SCAN", "starting_structure": "a calculated one, made by putting other elements into a structure from the Materials Project or the Crystallography Open Database and relaxing it with the learned potential PET-OMat"}, "values": {"filled_shells": {"Cr 3d": {"electrons_per_atom": 5.0, "centre_eV": -2.7, "lower_mark_eV": -6.4, "upper_mark_eV": -0.6}, "Ga 4s": {"electrons_per_atom": 1.2, "centre_eV": -6.44, "lower_mark_eV": -9.4, "upper_mark_eV": -2.9}, "Ga 4p": {"electrons_per_atom": 2.2, "centre_eV": -3.39, "lower_mark_eV": null, "upper_mark_eV": -1.1}, "Ge 4s": {"electrons_per_atom": 1.4, "centre_eV": -9.02, "lower_mark_eV": -11.7, "upper_mark_eV": -4.3}, "Ge 4p": {"electrons_per_atom": 2.8, "centre_eV": -3.84, "lower_mark_eV": null, "upper_mark_eV": -1.2}, "C 2p": {"electrons_per_atom": 3.3, "centre_eV": -4.65, "lower_mark_eV": -6.3, "upper_mark_eV": -2.2}}, "states_at_the_fermi_level_per_eV_per_atom": 0.53, "mean_states_per_eV_per_atom_in_ranges_from_the_fermi_level": {"−1.5 to 0 eV": 0.59, "−0.3 to 0 eV": 0.46, "0 to 0.3 eV": 0.6, "0 to 1.5 eV": 0.53}, "shares_at_the_fermi_level_percent": {"Cr 3d": 78, "Ge 4p": 10, "C 2p": 4, "Ga 4p": 3, "Ge 4s": 1, "the rest": 3}, "states_at_the_fermi_level_per_eV_per_atom_of_its_element": {"Cr 3d": 0.83, "Ga 4s": 0.008, "Ga 4p": 0.13, "Ge 4s": 0.043, "Ge 4p": 0.43, "C 2p": 0.094}}, "ground_state": {"method": "r²SCAN", "program": "our DFT code", "energy_above_hull_meV_per_atom": 3, "magnetic_order": "ferrimagnetic"}, "notes_on_the_results": {"notes": ["Part of Ga 4p lies far down, among the s bands, which pull its lower mark down to −8.0 eV, so that isn't given as a value.", "Part of Ge 4p lies far down, among the s bands, which pull its lower mark down to −8.6 eV, so that isn't given as a value.", "Within 1.5 eV of the Fermi level the density of states, per eV and atom and averaged over about 0.1 eV, is highest (0.94) at +0.35 eV. It stays above half of that from −0.13 to +0.68 eV. Within 1.5 eV of the Fermi level it is lowest (0.22) at +0.90 eV."]}, "run_times": {"this_property": ["Our DFT code, r²SCAN single point with density of states (8 atoms, 588 k-points, 3,750-point k-mesh for the density of states, spin-polarised): 43 s on 16 vCPUs (AMD EPYC)."]}}